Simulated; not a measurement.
{"material": "amorphous Si₉₄Mg₆ oxide", "nominal_atomic_percent": {"Mg": 2.04, "O": 65.99, "Si": 31.97}, "how_its_cells_were_made": "The learned potential PET-MAD-S 1.6 cooled 6 melts of about 100 atoms (starting temperature 4000 to 4500 K) at 88 to 99 K/ps, with its pressure corrected to DFT's, to 45% of their starting temperature, and then to 300 K in a few ps. VASP, in r²SCAN+rVV10 without spin, then relaxed each glass's atoms and volume at 0 K. Springs kept the hot anions from pairing. So fast a quench leaves more disorder than a real glass has, and the composition may really crystallise or unmix.", "cell": "Number 3 of 6. One cell's values scatter about the glass's.", "atoms_in_the_cell": {"Mg": 2, "O": 66, "Si": 32}, "structure": {"method": "A learned potential's quench, last relaxed in r²SCAN+rVV10 by our DFT code.", "cubic_cell_side_angstrom": 11.553, "positions_angstrom": {"Mg": [[3.71, 3.6, 6.1], [7.38, 4.73, 1.77]], "O": [[8.97, 10.77, 10.24], [6.56, 2.86, 0.67], [5.92, 5.52, 0.8], [4.22, 8.67, 4.46], [4.2, 2.94, 10.93], [4.44, 0.14, 8.36], [4.56, 9.05, 8.78], [7.9, 3.04, 9.9], [2.69, 4.8, 9.78], [1.58, 11.53, 0.85], [1.6, 8.39, 5.02], [10.95, 6.82, 4.92], [8.72, 10.23, 6.3], [3.7, 2.78, 8.34], [6.74, 5.24, 3.52], [1.39, 6.83, 11.16], [3.36, 10.84, 2.6], [4.65, 1.05, 1.1], [11.33, 2.08, 1.46], [10.6, 10.73, 8.18], [2.8, 6.34, 3.92], [5.1, 0.96, 3.76], [10.94, 9.28, 3.9], [4.05, 10.05, 0.27], [9.23, 4.05, 1.52], [0.09, 0.12, 3.04], [9.92, 4.36, 5.3], [5.63, 8.13, 1.4], [8.46, 3.16, 7.22], [3.08, 3.41, 4.41], [0.58, 5.02, 6.53], [6.04, 7.57, 5.94], [4.7, 1.75, 6.23], [4.89, 7.25, 10.65], [6.84, 9.66, 4.51], [0.56, 4.78, 3.9], [9.01, 1.76, 0.35], [6.67, 9.76, 11.22], [9.79, 5.34, 7.7], [5.15, 6.47, 8.19], [6.88, 0.76, 10.71], [8.74, 1.0, 8.43], [6.46, 3.03, 4.9], [2.77, 7.26, 9.02], [11.48, 3.38, 8.46], [10.99, 11.29, 5.57], [10.87, 3.47, 10.98], [5.92, 10.63, 2.06], [2.21, 4.42, 2.08], [11.02, 8.84, 6.5], [1.88, 8.98, 1.18], [5.29, 10.07, 6.5], [1.0, 6.77, 2.15], [9.04, 11.12, 3.84], [1.7, 2.41, 10.12], [2.16, 1.84, 2.53], [4.42, 3.31, 2.12], [5.14, 5.03, 5.89], [6.75, 10.52, 8.74], [3.49, 7.0, 6.29], [3.46, 6.78, 1.18], [7.09, 0.57, 5.43], [7.59, 5.25, 6.05], [6.29, 2.06, 8.18], [11.0, 1.1, 9.84], [0.45, 5.95, 8.98]], "Si": [[7.86, 2.34, 8.44], [2.96, 3.21, 2.86], [4.75, 0.12, 2.43], [5.56, 9.62, 0.83], [5.6, 9.0, 5.3], [1.98, 7.37, 1.0], [6.54, 4.67, 4.94], [1.82, 6.2, 9.76], [11.35, 4.92, 7.96], [10.1, 2.94, 0.8], [10.32, 10.28, 6.67], [1.65, 5.59, 3.03], [9.86, 0.13, 9.23], [5.88, 1.55, 5.04], [2.69, 10.37, 1.17], [7.34, 10.82, 10.23], [7.61, 2.11, 11.22], [4.8, 1.62, 7.87], [0.08, 2.58, 9.88], [7.92, 10.78, 4.99], [0.89, 1.03, 1.94], [4.93, 2.61, 0.79], [8.92, 4.55, 6.57], [5.03, 6.79, 0.66], [3.01, 7.63, 4.86], [11.26, 5.25, 5.15], [5.28, 10.3, 8.1], [5.0, 6.53, 6.6], [4.36, 7.51, 9.19], [11.54, 8.31, 5.06], [3.05, 3.24, 9.85], [10.67, 10.89, 4.01]]}}, "density": {"method": "The volume that VASP's r²SCAN+rVV10 gave after the learned potential's quench.", "known_error": "It was 4% from the measured density (root mean square) in 45 oxide glasses and dense films.", "g_per_cm3": 2.16}, "thermal_conductivity": {"method": "Calculated by the harmonic theory of Allen and Feldman, in r²SCAN+rVV10 without spin, by our plane-wave PAW DFT code. That relaxed the cell's atoms again at its volume, to 0.003 eV/Å, and found its force constants by perturbation theory, at 500 eV and Γ. They were interpolated to 4×4×4 wavevectors, with the long-ranged forces of the Born charges. A mode's diffusivity sums its couplings to the others by the heat flux, and we gave that sum's delta function a Gaussian's standard deviation of 1.5 meV, which is four spacings of the lower half of the modes. The modes have Bose–Einstein statistics, and the structure is frozen at every temperature. Anharmonicity, the long free paths of sound waves, any electrons' heat and a film's interfaces are left out.", "known_error": "It usually reads low, and it failed its check on films. For about 55 bulk oxide glasses at room temperature, it gave a median 0.8 of the measured value, and 0.65 to 1.1 for eight in ten. About a quarter of those were measured as diffusivities, which we multiplied by our own heat capacities. For 19 oxide and nitride films the median was 0.8 too, but that range was 0.5 to 1.6, and it predicted the changes between one laboratory's films no better than assuming none. In–Zn and In–Ga–Zn oxides read 0.45 to 0.75, and no oxide of Hf or Zr could be checked. Other temperatures are nearly unchecked, and the cold values can be much lower still, as Si₃N₄'s was at 100 K.", "at_300_k_w_per_m_k": 0.87, "along_x_y_and_z_at_300_k_w_per_m_k": [0.929, 0.862, 0.818], "by_temperature_w_per_m_k": {"100 K": 0.435, "150 K": 0.604, "200 K": 0.721, "250 K": 0.806, "300 K": 0.87, "400 K": 0.958, "500 K": 1.02, "600 K": 1.05}}, "dielectric_response": {"method": "Perturbation theory in r²SCAN+rVV10 by our DFT code, on a shifted 2×2×2 mesh, with the ions' part from the harmonic modes at Γ. One soft mode can dominate that part in a cell.", "known_error": "These weren't themselves checked against measurements. In 356 oxide cells both constants were a median 2% above those of a method in VASP, whose static constant erred by about 25% against measured oxides. That one was 1.6 to 1.8 times too high for five of nine films with much La or Zr, and only 0.4 to 0.6 of the four highest measured constants, those of Nb₂O₅, SrTa₂O₆, LaLuO₃ and a bismuth borate.", "electronic_dielectric_constant": 2.11, "static_dielectric_constant": 3.89, "mean_born_charges_e": {"Mg": 2.03, "O": -1.59, "Si": 3.15}}, "run_times": ["r²SCAN+rVV10 relaxation, perturbation theory with a field and Allen–Feldman sums in our DFT code (100 atoms): 542 s on 16 vCPUs (AMD EPYC)."]}